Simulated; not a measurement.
{"formula": "Rb3Ag2UCl9", "space_group": "C2/m", "property": "effective masses", "method": {"name": "r²SCAN+U without spin–orbit coupling or phonons, as the bare bands' conductivity masses, averaged over each edge's carriers at 300 K", "program": "The DFT code and BoltzTraP2 26.3.1", "known_error": "We have no test on magnets or on bands as narrow as its electrons', whose masses depend strongly on the functional and the U, and whose real carriers often hop as small polarons."}, "notes": ["A carrier's mass is the harmonic mean over directions.", "The distance to the next band is the least at one k-point, among the states within 0.1 eV of the edge.", "A density-of-states mass is that of one band with both spins which would hold as many carriers.", "The moments are held in their order, which a real crystal may have lost at 300 K. Another order, even of nearly the same energy, can halve or double a heavy mass.", "These masses can depend strongly on the U, and with the same U two codes differed by a quarter in one of our tests. Real carriers in such a crystal may hop as small polarons, which are left out.", "In reality an actinide's 5f bands are much changed by spin–orbit coupling and by correlation, which are left out, so the figures for any edge that is made of them are only a rough guide.", "Coordinates of k are in the reciprocal axes of the conventional cell.", "The remaining notes are on the crystal's structure and ground state.", "The ground state's moments on uranium are the spins alone, without the orbital moments that spin–orbit coupling brings. The real moments on uranium, and their order, may be quite different, or they may vanish.", "An order of f orbitals can distort a crystal far more here than it really does.", "In our tests on UO₂, CeO₂ and CeF₃, the gap in r²SCAN+U was about 1 to 3 eV too narrow (against the measured gaps in Chen and Kaltsoyannis, J. Phys. Chem. C 126, 11426, 2022; Lukens et al., Chemical Science, 2023; and Itoh et al., Journal of Luminescence, 2009).", "r²SCAN+U can choose the wrong magnetic order, or give one to a crystal that really has none."], "caution": "Some of these results are doubtful; see the notes after them.", "structure": {"cell": {"a": 12.64, "b": 7.67, "c": 9.442, "beta": 91.6}, "sites": [["Rb", "2a", 0, 0, 0], ["Rb", "4i", 0.3303, 0, 0.263], ["Ag", "4i", 0.3276, 0, 0.8428], ["U", "2c", 0, 0, 0.5], ["Cl", "2b", 0, 0.5, 0], ["Cl", "4e", 0.25, 0.25, 0], ["Cl", "4i", 0.1973, 0, 0.6056], ["Cl", "8j", 0.0549, 0.2378, 0.3162]], "relaxed_in": "r²SCAN+U (U = 1 eV on uranium)", "starting_structure": "a calculated one from the Alexandria database"}, "values": {"electron_mass_mₑ": 6.1, "electron_masses_by_direction_mₑ": {"along b": 3.1, "along c": 7.3, "normal to the bc plane": 30}, "electron_density_of_states_mass_mₑ": 4.4, "effective_density_of_conduction_states_at_300_K_per_cm3": 2.3e+20, "conduction_bottom_at": "zone-boundary point k = (0.5, 0.5, 0)", "distance_to_the_next_conduction_band_of_its_spin_eV": 0.06, "distance_to_the_conduction_bottom_of_the_other_spin_eV": 1.01, "hole_mass_mₑ": 1.8, "hole_masses_by_direction_mₑ": {"at 4° from the normal to the bc plane": 0.86, "along b": 3.1, "at 4° from c": 4.7}, "hole_density_of_states_mass_mₑ": 1.6, "effective_density_of_valence_states_at_300_K_per_cm3": 4.9e+19, "valence_top_at": "Γ", "distance_to_the_next_valence_band_of_its_spin_eV": 0.15, "distance_to_the_valence_top_of_the_other_spin_eV": 0.02}, "ground_state": {"method": "r²SCAN+U", "program": "dft", "energy_above_hull_meV_per_atom": 29, "magnetic_order": "ferromagnetic", "kind_of_order_is_decided_in_this_method": false}, "notes_on_the_results": {"notes": ["HSE06 puts the conduction bottom at zone-boundary point k = (0, 0, 0.5), so the electrons' masses may differ from these.", "The gap of these bands, 0.85 eV, is well under HSE06's, 2.09, so their edges may be other states than the real ones, or have other shapes.", "The remaining notes are on the crystal's structure and ground state.", "The crystal's relaxation moved far from the starting structure.", "The crystal's relaxation began in space group P-3m1 with 15 atoms in the primitive cell, and didn't keep that symmetry.", "The magnetic order is undecided, since the lowest states are too close to rank with confidence.", "The gap depends on the order: in r²SCAN+U and on the same k-points, another state, with opposed spins and no net moment, has a gap that is 0.06 eV wider."]}, "run_times": {"this_property": ["r²SCAN+U single point with band energies, 5 runs (15 atoms, 90 k-points, spin-polarised): from 58 s to 3.0 min (both of those: bands at 320 k-points) on 16 vCPUs, summing to 11 min.", "BoltzTraP2, band interpolation and Boltzmann transport (15 atoms, 6 bands, 550 irreducible k-points): 11 s on 4 vCPUs (AMD EPYC).", "Together these used 2.9 vCPU-hours."]}}